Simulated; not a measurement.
{"formula": "CrAmOS2", "space_group": "C2/m", "property": "refractive index and optical absorption", "method": {"name": "r²SCAN by independent particles, moved to HSE06's gap, without excitons, local fields, phonons or spin–orbit coupling", "program": "dft", "known_error": "We have no test on magnets, and in our tests on 54 other crystals with direct gaps over 1.2 eV, it missed the refractive index measured below the gap by 3% on average."}, "notes": ["Spin–orbit coupling, which is left out, splits a partly filled f shell, and may change the gap and this spectrum markedly.", "HSE06 can hold up moments and open a false gap in a compound that is really a metal, as many with one d electron or a mixed valence are.", "The onsets share the error of HSE06's gap. We have no test on such magnets, and in our tests on four magnetic dioxides of actinides HSE06 missed the measured gap by 0.3 eV on average.", "Coordinates of k are in the reciprocal axes of the conventional cell.", "The remaining notes are on the crystal's structure and ground state.", "Nearly all the compounds of Am from which the hull is built are copies of like elements' compounds, so a missing competing phase is likelier than usual.", "A partly filled 5f shell has several states in r²SCAN, and a calculation can end in one that is up to 0.1 eV per atom above the lowest, with another gap and another ranking of the magnetic orders. In our tests against measurement, r²SCAN bound trivalent americium too weakly, by about 0.8 eV for each Am atom, and tetravalent by 0.4. So it can make americium divalent where it really isn't.", "The ground state's moments on americium are the spins alone, without the orbital moments that spin–orbit coupling brings. In trivalent americium, the usual kind, the orbital moment cancels the spin, so americium may really have no moment.", "r²SCAN puts the filled 5f levels of americium too high and the empty ones too low, so the real gap may be much wider than r²SCAN's.", "The ground state's two gaps alone don't show whether spin–orbit coupling has inverted the bands.", "r²SCAN can choose the wrong magnetic order, or give one to a crystal that really has none."], "caution": "Some of these results are doubtful; see the notes after them.", "values": {"refractive_index_at_long_wavelengths": 3.05, "electronic_permittivity": 9.32, "refractive_index_at_589_nm": 3.48, "refractive_index_at_589_nm_by_polarisation": {"at 8° from a": 3.21, "nearly perpendicular to the ab plane": 3.45, "along b": 3.69}, "birefringence_at_long_wavelengths": 0.42, "birefringence_at_589_nm": 0.48, "abbe_number": null, "onset_of_direct_absorption_at_1_per_μm_eV": 1.56, "onset_above_band_gap_eV": 0.31, "onset_of_direct_absorption_at_10_per_μm_eV": 1.82, "direct_absorption_at_589_nm_per_μm": 28, "efficiency_of_an_ideal_solar_cell_0.5_μm_thick_by_direct_absorption_percent": 23.3}, "structure": {"cell": {"a": 11.353, "b": 3.687, "c": 7.896, "beta": 90.63}, "sites": [["Cr", "2a", 0, 0, 0], ["Cr", "2d", 0, 0.5, 0.5], ["Am", "4i", 0.2298, 0, 0.2923], ["O", "4i", 0.333, 0, 0.5596], ["S", "4i", 0.0444, 0, 0.6986], ["S", "4i", 0.3631, 0, 0.9698]], "relaxed_in": "r²SCAN", "starting_structure": "a guess, made by putting other elements into another crystal's structure, with its cell estimated from like compounds, by learned potentials and a fit to DFT's volumes"}, "ground_state": {"method": "r²SCAN", "program": "dft", "energy_above_hull_meV_per_atom": 0, "magnetic_order": "ferromagnetic"}, "notes_on_the_results": {"notes": ["Every transition is moved up by 1.40 eV, which makes the least direct gap 1.56 eV, as in HSE06. The band gap in HSE06 is 1.25 eV, and without phonons nothing is absorbed between the two.", "The transition across r²SCAN's least direct gap, at the zone-boundary point k = (1, 0, −0.5), is weak: its Kane energy 2|p|²/m is 0.05 eV, as a mean over polarisations. That is summed over the 2 transitions within about 0.03 eV of the lowest. No transition at that point up to 3.0 eV higher has a mean Kane energy of 1 eV.", "Some polarisation reaches 1 per μm at 1.56 eV, and at 1.68 eV all of them do, a spread of 0.11 eV. The first polarisation lies at 43° from c and the last along b, 90° apart.", "Up to 9 eV, the mean ε₂, smoothed by 0.1 eV, has peaks of 7.2 at 2.1 eV, 6.2 at 4.1 eV and 8.1 at 6.1 eV.", "Light of 589 nm lies above the direct gap, so the index there is the real part of a complex one, which we haven't tested and which can change fast with the wavelength. The mean index doesn't rise from 656 nm to 486, where it is 3.56 and 3.04, so it has no Abbe number.", "The mean indices, the absorption, its onsets and the efficiency are from n and k averaged over the three principal polarisations, whose permittivities are the eigenvalues of the complex tensor. The electronic permittivity is the mean of those eigenvalues in the static limit, and so needn't be the mean index squared. At 589 nm the three polarisations have indices of 3.05, 3.69 and 3.69, and coefficients 4πk/λ of 11, 45 and 28 per μm. The principal polarisations aren't all linear here, so their indices differ from those of linear ones, which give the birefringence. The onsets that are given for single polarisations are for linear ones, which needn't be these. Where the polarisations differ much, a real film or powder can be far from their mean, depending on its grains' size and orientation.", "Sunlight (AM1.5G) offers 37.5 mA/cm² above the band gap of 1.25 eV, of which a film 500 nm thick on a mirror, with no reflection at its front, absorbs 26.8 by direct transitions. With only the radiative loss of a perfect absorber with that gap, a film's efficiency would be 23.3%. With so indirect a gap a real film also absorbs with a phonon's help, as silicon does, and could be far more efficient. That is as uncertain as the absorption near the edge.", "The shift exceeds the gap that it corrects, so the strength of the absorption near the edge is uncertain. Where that absorption is strong, the index is uncertain too, even at long wavelengths. In a magnet one shift for all transitions is crude, and those within an ion's own shell, which colour many such crystals, are missing. With Am, spin–orbit coupling could lower the edge by anything from almost nothing to about 1.2 eV, and no value from this spectrum is corrected for that. If p, d or f levels of Am form a band edge, spin–orbit coupling mixes them, which can brighten a weak or forbidden transition, though not one that parity forbids, and can shrink the spread between polarisations. r²SCAN misplaces the f levels of Am, so the transitions from or to them are unreliable."]}, "run_times": {"this_property": ["HSE06 single point with band energies, 2 runs (10 atoms, 48 k-points, bands at 3 k-points, spin-polarised): 2.6 to 4.8 min each on 16 vCPUs (Intel Xeon).", "PBEsol+U single point, 6 runs (10 atoms, 24 k-points, spin-polarised): 15 to 23 s each on 4 vCPUs (Intel Xeon), summing to 1.8 min.", "PBEsol+U search for the lowest filling of the orbitals (10 atoms, 24 k-points, spin-polarised, light settings): 66 s on 4 vCPUs (Intel Xeon).", "r²SCAN single point with independent-particle optics, 2 runs (10 atoms, 240 k-points, spin-polarised): 69 s (1 k-point for the optics, 47 empty bands) and 2.3 min (69 empty bands, k·p interpolation between the k-points) on 16 vCPUs.", "Together these used 3.1 vCPU-hours."]}}